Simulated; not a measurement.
{"material": "amorphous SiO₂/largely crystalline HfO₂ with an oxide layer of 75% Ca and 25% Na", "family": "dipole layers between amorphous silica and largely crystalline hafnia", "design": {"dopant": "Ca", "codopant": "Na", "share": 25}, "added_cations_1e14_per_cm2": {"Ca": 5.44, "Na": 1.81}, "method": "Learned potentials made this structure. NEP89 quenched the two films, and PET-MAD relaxed them, and then, with every mass set to 25 u, melted the middle of the stack at 5000 K, held it at 3200 K for 4.5 ps, cooled it to 1400 K in 9 ps and then to 100 K, and relaxed it. r²SCAN at 500 eV (PAW, Γ point, dipole correction) then relaxed it for up to 12 steps, towards 0.12 eV/Å. Atoms tagged 0 stayed where the potentials put them, and those tagged 2 moved as one body. The undoped stacks' and crystalline oxides' values were calculated beforehand in the DFT code, with the same PAW files. A threshold shift is the vacuum step of a blank, which is the same stack with a layer of HfO₂, less this stack's.", "check_against_measurements": "This method missed its check: for six elements, differences between mean shifts were 0.32 V off, where 0.25 was allowed and predicting no change gives 0.44. That supports a large change's direction, and not its size. The other quantities are unchecked. No measured shift was compared for Ca. No measured shift was compared for Na.", "limits": "There is no silicon channel, gate metal or fixed charge, and the layer was put at the interface by hand. The potentials have no explicit long-range electrostatics. PET-MAD's energies favour large dipoles more than r²SCAN's do, so it probably exaggerates differences between layers. The slab's free faces can set its gap. The melt's height is fixed by an assumed volume for each oxide, which the added thickness mostly repeats.", "note": "This is one small glass. Its step scatters from glass to glass by 0.6 to 1.2 V, depending on the layer, so only the mean of many is a prediction. A state's shares are as the DFT code divides it among the atoms, and another division would give other shares.", "zero_of_the_shifts": "The blank only adds HfO₂ to HfO₂, which should shift nothing, yet its vacuum step lies 0.26 ± 0.05 V from that of the stack with no layer, for an unknown cause. So the zero of these shifts is unsure by about that much, and those from the blank were mostly more negative than the measured ones.", "threshold_shift_of_all_cells_V": {"mean": -1.138, "standard_error": 0.086, "cells": 128, "mean_from_the_stack_with_no_layer": -0.874}, "r2SCAN": {"vacuum_step_hafnia_less_silica_eV": -0.88, "slab_gap_eV": 4.116, "highest_filled_state_shares": {"O": 0.95, "Si": 0.03, "Hf": 0.0, "Na": 0.0, "Ca": 0.01}, "lowest_empty_state_shares": {"O": 0.4, "Si": 0.0, "Hf": 0.6, "Na": 0.0, "Ca": 0.0}, "threshold_shift_V": -0.127, "largest_force_left_eV_per_angstrom": 0.079, "dopants": {"Ca": {"effective_coordination_number": 5.21, "oxygen_bond_angstrom": 2.359, "share_of_its_oxygens_on_Si": 0.67, "share_of_its_oxygens_on_Hf": 0.33}, "Na": {"effective_coordination_number": 3.37, "oxygen_bond_angstrom": 2.376, "share_of_its_oxygens_on_Si": 0.86, "share_of_its_oxygens_on_Hf": 0.14}}, "Si_O_Si_bridges": 43, "oxygens_on_one_Si": 10, "O_O_bonds": 0}, "structure_from_the_learned_potentials": {"cell_angstrom": [10.5, 10.5, 28.0], "elements": "O Si O Si O O O O O O Si O Si O O O O Si O Si O O O Si O O Si O O O O Si Si Si O O Si O Si O O O O O O O Si Si Si O Si O Si Si O Si O O O O Si O Si Si O O O O O O Si O O Hf O O Hf Hf Hf Hf O Hf O O Hf O Hf Hf Hf Hf O Hf O O O Hf O O Hf Hf O O O O O O O O O O O Hf Hf O O O O O Hf O Hf Hf O Hf Hf O O O Hf O O O O O O O Hf O O O O O O O Na Na O Ca Ca O Ca Ca Ca O Ca O O O O", "tags": "011100111010010010100100011001100000111000110001110100000111101111111011211212222112122221111221122112222122121211212221211211122221121111121211111111111111111", "positions_angstrom": [[3.092, 1.121, 7.379], [9.682, 8.534, 11.592], [5.236, 5.991, 9.666], [7.829, 10.405, 10.395], [2.183, 6.984, 5.588], [3.866, 6.94, 7.629], [1.828, 2.491, 9.078], [10.13, 7.859, 10.128], [3.42, 8.439, 10.779], [9.058, 6.115, 8.297], [2.988, 9.976, 10.726], [5.565, 9.463, 7.221], [1.804, 0.98, 8.345], [0.214, 5.453, 10.109], [3.583, 2.873, 5.565], [0.832, 9.074, 6.226], [6.859, 3.874, 9.762], [8.568, 6.41, 6.787], [2.057, 10.299, 9.389], [7.041, 9.083, 7.782], [3.903, 4.361, 7.862], [0.501, 8.372, 12.561], [1.005, 6.893, 7.9], [4.42, 4.039, 6.348], [9.868, 6.897, 5.897], [8.481, 8.042, 12.508], [5.288, 0.476, 12.055], [9.535, 0.22, 5.218], [8.294, 2.97, 7.848], [2.121, 0.164, 11.926], [4.909, 9.77, 13.02], [8.001, 0.454, 5.751], [0.483, 0.132, 5.953], [3.167, 1.306, 5.774], [6.786, 10.088, 5.013], [8.024, 4.979, 6.164], [4.535, 3.396, 12.246], [7.264, 6.28, 11.121], [10.295, 4.264, 11.124], [7.524, 7.674, 7.029], [7.779, 2.079, 5.572], [0.487, 0.898, 7.4], [7.175, 9.177, 9.416], [1.306, 3.621, 11.326], [7.997, 10.326, 7.28], [5.934, 3.531, 6.555], [3.774, 6.914, 5.984], [8.076, 2.868, 9.428], [2.431, 3.578, 10.119], [4.406, 0.341, 10.676], [7.532, 3.424, 6.496], [3.615, 3.986, 13.395], [3.947, 5.738, 8.735], [5.308, 9.598, 5.624], [4.627, 8.132, 5.272], [0.841, 7.464, 6.376], [4.285, 0.281, 5.206], [9.355, 3.233, 10.317], [6.796, 10.453, 11.62], [9.281, 10.024, 10.974], [1.825, 0.517, 13.502], [4.343, 5.45, 5.52], [10.366, 6.641, 9.099], [6.315, 5.141, 10.596], [7.744, 1.319, 9.674], [3.674, 4.726, 17.39], [3.795, 3.102, 10.818], [2.736, 5.21, 9.749], [2.024, 9.577, 14.298], [1.712, 0.873, 5.142], [1.326, 8.12, 13.993], [5.655, 4.554, 11.96], [3.611, 2.976, 20.98], [6.385, 8.016, 17.404], [2.324, 1.23, 19.359], [8.811, 8.223, 22.935], [0.995, 8.219, 17.279], [10.108, 2.972, 22.563], [2.197, 8.224, 21.462], [4.86, 2.972, 22.564], [6.332, 9.972, 21.172], [6.398, 1.356, 17.519], [5.334, 7.991, 15.797], [8.86, 6.471, 20.977], [8.917, 9.981, 18.761], [8.811, 1.225, 22.934], [10.108, 6.471, 22.562], [10.109, 9.971, 22.564], [7.445, 1.222, 21.459], [1.565, 4.677, 17.228], [10.152, 8.347, 18.814], [3.712, 2.974, 18.763], [0.157, 3.159, 17.711], [8.86, 9.971, 20.977], [3.562, 8.225, 22.938], [6.666, 4.72, 17.221], [0.173, 6.125, 17.778], [3.562, 4.729, 22.939], [2.196, 4.725, 21.463], [3.685, 6.488, 18.72], [1.756, 4.632, 15.37], [0.752, 4.722, 22.985], [3.562, 1.225, 22.937], [8.812, 4.724, 22.935], [1.083, 6.474, 21.174], [0.387, 7.965, 15.339], [8.862, 2.972, 20.976], [6.005, 8.221, 22.983], [0.398, 1.194, 13.759], [6.333, 2.972, 21.174], [10.153, 1.13, 19.175], [4.859, 9.971, 22.564], [1.056, 1.191, 17.728], [7.692, 8.194, 19.305], [6.004, 1.222, 22.985], [7.856, 2.872, 17.177], [1.083, 2.972, 21.175], [1.083, 9.974, 21.175], [7.446, 4.722, 21.459], [10.236, 10.212, 17.083], [2.195, 1.224, 21.463], [9.018, 6.597, 18.824], [2.44, 7.032, 13.739], [7.445, 8.223, 21.46], [3.524, 9.911, 18.921], [2.474, 4.716, 19.384], [7.668, 1.244, 19.314], [3.611, 9.973, 20.979], [4.859, 6.471, 22.563], [6.332, 6.472, 21.172], [3.612, 6.475, 20.979], [2.572, 6.931, 17.072], [7.348, 9.94, 17.371], [0.754, 8.222, 22.987], [5.464, 1.181, 15.866], [5.622, 6.166, 18.248], [9.0, 2.846, 18.85], [5.341, 2.008, 12.593], [8.127, 4.72, 19.203], [0.754, 1.222, 22.987], [2.357, 8.166, 19.347], [6.004, 4.721, 22.985], [4.804, 8.464, 18.579], [5.904, 4.74, 15.482], [9.576, 10.175, 14.849], [2.122, 6.785, 11.485], [4.764, 0.977, 18.661], [3.86, 6.071, 15.165], [5.678, 8.194, 11.312], [2.949, 1.431, 14.193], [4.24, 9.942, 15.082], [8.09, 5.994, 13.162], [1.269, 3.372, 13.673], [9.798, 4.661, 12.576], [4.145, 2.925, 15.353], [5.597, 3.254, 18.195], [2.57, 2.503, 17.162], [7.879, 6.537, 17.121], [2.301, 9.95, 17.3]]}, "structure_after_r2SCAN": {"cell_angstrom": [10.5, 10.5, 28.0], "elements": "O Si O Si O O O O O O Si O Si O O O O Si O Si O O O Si O O Si O O O O Si Si Si O O Si O Si O O O O O O O Si Si Si O Si O Si Si O Si O O O O Si O Si Si O O O O O O Si O O Hf O O Hf Hf Hf Hf O Hf O O Hf O Hf Hf Hf Hf O Hf O O O Hf O O Hf Hf O O O O O O O O O O O Hf Hf O O O O O Hf O Hf Hf O Hf Hf O O O Hf O O O O O O O Hf O O O O O O O Na Na O Ca Ca O Ca Ca Ca O Ca O O O O", "tags": "011100111010010010100100011001100000111000110001110100000111101111111011211212222112122221111221122112222122121211212221211211122221121111121211111111111111111", "positions_angstrom": [[3.092, 1.121, 7.379], [9.489, 8.525, 11.449], [5.235, 5.919, 9.709], [7.725, 10.429, 10.409], [2.183, 6.984, 5.588], [3.866, 6.94, 7.629], [1.771, 2.484, 9.025], [9.973, 7.98, 9.962], [3.446, 8.213, 10.546], [9.058, 6.115, 8.297], [2.847, 9.69, 10.624], [5.565, 9.463, 7.221], [1.804, 0.98, 8.345], [0.196, 5.608, 10.197], [3.583, 2.873, 5.565], [0.832, 9.074, 6.226], [6.768, 3.791, 9.817], [8.568, 6.41, 6.787], [2.007, 10.224, 9.305], [7.041, 9.083, 7.782], [3.903, 4.361, 7.862], [0.106, 7.833, 12.488], [1.005, 6.893, 7.9], [4.42, 4.039, 6.348], [9.868, 6.897, 5.897], [8.149, 8.176, 12.258], [5.084, 0.293, 12.105], [9.535, 0.22, 5.218], [8.294, 2.97, 7.848], [1.744, -0.578, 11.809], [4.86, 9.469, 12.965], [8.001, 0.454, 5.751], [0.483, 0.132, 5.953], [3.167, 1.306, 5.774], [6.786, 10.088, 5.013], [8.024, 4.979, 6.164], [4.305, 3.191, 12.275], [7.171, 6.04, 11.376], [10.257, 4.317, 11.066], [7.524, 7.674, 7.029], [7.779, 2.079, 5.572], [0.487, 0.898, 7.4], [7.14, 9.174, 9.414], [1.232, 3.616, 11.224], [7.997, 10.326, 7.28], [5.934, 3.531, 6.555], [3.774, 6.914, 5.984], [8.027, 2.872, 9.419], [2.394, 3.545, 10.069], [4.093, 0.242, 10.816], [7.532, 3.424, 6.496], [3.262, 3.689, 13.363], [3.947, 5.738, 8.735], [5.308, 9.598, 5.624], [4.627, 8.132, 5.272], [0.841, 7.464, 6.376], [4.285, 0.281, 5.206], [9.33, 3.32, 10.223], [6.61, 10.487, 11.554], [9.198, 10.08, 10.964], [1.338, 0.075, 13.259], [4.343, 5.45, 5.52], [10.346, 6.691, 9.074], [6.191, 4.988, 10.729], [7.708, 1.328, 9.669], [3.083, 3.894, 17.232], [3.679, 2.927, 10.789], [2.729, 5.162, 9.731], [1.354, 9.279, 14.306], [1.712, 0.873, 5.142], [0.931, 7.736, 13.94], [5.377, 4.379, 11.988], [3.039, 2.114, 20.804], [5.839, 7.168, 17.261], [1.747, 0.39, 19.179], [8.239, 7.36, 22.759], [0.468, 7.368, 17.154], [9.536, 2.109, 22.387], [1.625, 7.361, 21.286], [4.288, 2.109, 22.388], [5.76, 9.109, 20.997], [5.792, 0.496, 17.365], [4.897, 7.182, 15.592], [8.288, 5.608, 20.801], [8.338, 9.156, 18.572], [8.239, 0.362, 22.759], [9.536, 5.608, 22.387], [9.537, 9.108, 22.388], [6.873, 0.359, 21.283], [0.986, 3.826, 17.05], [9.578, 7.532, 18.622], [3.119, 2.122, 18.586], [-0.444, 2.319, 17.526], [8.288, 9.108, 20.802], [2.99, 7.362, 22.762], [6.137, 3.865, 17.093], [-0.365, 5.309, 17.616], [2.99, 3.866, 22.763], [1.624, 3.862, 21.287], [3.121, 5.629, 18.558], [1.146, 4.031, 15.207], [0.18, 3.859, 22.809], [2.99, 0.362, 22.761], [8.239, 3.861, 22.76], [0.511, 5.611, 20.998], [-0.084, 7.25, 15.123], [8.29, 2.11, 20.8], [5.433, 7.358, 22.807], [-0.086, 0.781, 13.374], [5.761, 2.109, 20.998], [9.585, 0.286, 19.028], [4.287, 9.108, 22.388], [0.465, 0.361, 17.562], [7.131, 7.336, 19.131], [5.432, 0.359, 22.81], [7.272, 1.988, 17.006], [0.51, 2.11, 21.0], [0.511, 9.111, 20.999], [6.874, 3.859, 21.283], [9.594, 9.462, 16.878], [1.623, 0.361, 21.287], [8.47, 5.758, 18.663], [2.294, 6.936, 13.768], [6.873, 7.36, 21.284], [2.947, 9.065, 18.75], [1.875, 3.853, 19.211], [7.088, 0.393, 19.141], [3.039, 9.11, 20.803], [4.287, 5.608, 22.387], [5.76, 5.609, 20.996], [3.039, 5.612, 20.803], [2.051, 6.14, 16.915], [6.746, 9.096, 17.222], [0.181, 7.36, 22.811], [4.799, 0.296, 15.75], [5.056, 5.32, 18.086], [8.42, 1.985, 18.679], [5.071, 1.804, 12.729], [7.571, 3.867, 19.024], [0.181, 0.359, 22.811], [1.769, 7.312, 19.171], [5.432, 3.858, 22.809], [4.214, 7.62, 18.369], [5.322, 3.886, 15.414], [8.984, 9.954, 14.556], [2.168, 6.627, 11.495], [4.182, 0.129, 18.528], [3.383, 5.356, 15.044], [5.814, 8.035, 11.292], [2.478, 1.065, 13.75], [3.767, 9.002, 14.791], [8.448, 6.173, 13.242], [0.93, 2.903, 13.416], [9.77, 4.58, 12.546], [3.719, 2.183, 15.186], [5.002, 2.404, 18.016], [1.969, 1.687, 16.963], [7.341, 5.697, 16.965], [1.684, 9.103, 17.167]]}, "run_times": ["melt and quench of 2 cells with the learned potential PET-MAD, 64 runs (159 atoms): 2,047 to 5,089 s each on 4 vCPUs (AMD EPYC, Intel Xeon).", "r²SCAN relaxation, 128 runs (159 atoms): 94 to 1,174 s each on 16 vCPUs (AMD EPYC, Intel Xeon).", "HSE06 single point, 4 runs (159 atoms): 416 to 817 s each on 16 vCPUs (AMD EPYC, Intel Xeon)."]}